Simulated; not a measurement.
{"compound": "Ru(C11H19Si)2", "formula": "C22H38RuSi2", "g_per_mol": 459.8, "ligands_with_charges_guessed_from_their_bond_lengths": {"C11H19Si": "CC(C)(C)[Si](C)(C)[c-]1cccc1, bound by 5 C in the start"}, "crystal": "This packing is hypothetical. The start is the measured structure of Fe(C11H19Si)2 (at 100 K, Abri et al., 2013, doi:10.1107/S1600536812049069; COD 2237171), with its Fe replaced by Ru. A real crystal of the compound, if there is one, may pack or join in another way, which would probably make it less volatile. As it's used here, it's in Pbcn and is made of molecules, with 4 C22H38RuSi2 in a primitive cell.", "method": "Plane-wave PAW DFT in VASP 6.6.1, at 520 eV, without spin–orbit coupling. rev-vdW-DF2 relaxed the crystal, with its cell and in its starting symmetry unless a mode at Γ proved clearly unstable, and the free molecule. r²SCAN-D4, r²SCAN+rVV10 and, in all but the dearest crystals, PBE0-D4 are single points on those structures. The compound is taken to stay this crystal and to evaporate whole: melting, other crystal forms, the loss of a ligand and decomposition weren't calculated, so a value doesn't show that it can be sublimed. Each molecule is in a cube that keeps it over 9 Å from its images, with a dipole correction. The crystal's k-mesh is 2×2×1 for its energies, in a primitive cell of 7.2×12.0×26.6 Å, and repeats over at least 10.5 Å for its relaxation. PBE0's exact exchange is cut off at 7 Å in both phases. No larger or smaller molecule was tried in the vapour. Its vibrations weren't calculated, so it has no vapour pressure, and the crystal's stability is untested.", "known_errors": ["In a check against measurements, rev-vdW-DF2 met our marks for enthalpies and temperatures, but missed our mark for changes between like compounds. They're mostly halides, carbonyls, cyclopentadienyls and β-diketonates, with no amide or alkoxide. Some vibrations, single points and gases' shapes were redone after its first scores.", "On 69 measured crystals the enthalpy's mean error was 13% in rev-vdW-DF2, 13% in r²SCAN-D4, 19% in r²SCAN+rVV10 and 11% in PBE0-D4, with biases of +8%, +3%, +17% and +3%. Part of that is the measurements', as two of one compound differ by 13% on average, in the 39 that have several. In rev-vdW-DF2 the change between 92 like pairs was off by 14 kJ/mol (81% of its mean size), with the right sign in 40 of the 53 changes of 10 kJ/mol or more.", "On 29, the kelvins at which a measured pressure is reached were off by 8%, 12%, 8% and 12%, in that order of methods, and the pressures by a mean 1.0, 1.6, 1.0 and 1.7 powers of ten. For the 16 metal-organics, hypothetical packings included, log10 of the calculated pressure over the measured one averaged +1.2, +1.9, +0.1 and +2.4, and 9 M(acac)3's entropies of sublimation were 12 to 20% too high, which r²SCAN+rVV10's high enthalpies offset.", "Hypothetical packings were off by 24% in 25 enthalpies and 15% in 6 temperatures, in rev-vdW-DF2. The worst temperature, ZrBr4's, was off by -44%.", "A second DFT program, our DFT code, repeated 44 early crystals' static energies on the same structures. It differed by a mean 1.5% in r²SCAN+rVV10, but was always lower in rev-vdW-DF2: by 4 to 7% for compounds with carbon, and by up to 18% for halides.", "In small crystals, 680 eV (six tested) or finer grids (five) moved the static energies by 0.6% at most. Another 3 Å on the least vacuum and the mesh's least repeat (eleven) moved them by up to 0.3%, or 2% in SbI3. A larger cell for the vibrations moved six crystals' entropies by up to 1.6%, and their lowest optical modes by up to 7%, but in 39 whose first cell had forces of over 0.04 eV/Å it moved the entropy by up to 6%, and in 17 of those a low mode by 10 to 58%. ", "For a random 30 early molecules of over 35 atoms, a longer search of the gas's shapes, from another seed, gained at most 0.6 kJ/mol (0.3% of the static energy). "], "spin": {"net_unpaired_electrons": "0", "about": "No other spin of the crystal's own molecule was calculated."}, "sublimation": [{"change": "Ru(C11H19Si)2, crystal → Ru(C11H19Si)2, gas", "static_energy_kJ_per_mol": {"rev-vdW-DF2": 136.9, "r²SCAN-D4": 118.1, "r²SCAN+rVV10": 138.6, "PBE0-D4": 113.6, "range": "25.0 kJ/mol, 20% of their mean size"}, "enthalpy_at_298_K_kJ_per_mol_guessed_as_2RT_less": {"rev-vdW-DF2": 131.9, "r²SCAN-D4": 113.1, "r²SCAN+rVV10": 133.7, "PBE0-D4": 108.6, "range": "25.1 kJ/mol, 21% of their mean size"}}], "parts_of_the_first_static_energy_kJ_per_mol": {"parting_the_rigid_molecules_in_rev-vdW-DF2": 139.4, "their_relaxing_in_the_gas_in_rev-vdW-DF2": -2.5, "the_D4_term_of_r²SCAN-D4": 88.0, "the_D4_term_of_PBE0-D4": 136.5}, "in_rev-vdW-DF2": {"mean_bonds_Å": {"relaxed_crystal": {"Ru–C": 2.179}, "gas": {"Ru–C": 2.185}}, "crystal": {"density_g_per_cm3": 1.324, "short_contacts_between_molecules_Å": {"C···C": 3.04, "H···H": 2.1, "C···H": 2.8}, "space_group": "Pbcn", "hall_symbol": "-P 2n 2ab", "cell_Å_and_degrees": [7.235, 12.01, 26.553, 90.0, 90.0, 90.0], "fractional_sites": "Ru 0.0000 0.0334 0.2500; Si 0.0462 0.1148 0.3785; C 0.3151 0.0108 0.4392; C 0.3949 0.2009 0.4075; C 0.1620 0.1787 0.4769; C 0.8657 0.0127 0.4003; C 0.9349 0.2542 0.3664; C 0.2378 0.1274 0.4280; C 0.2943 0.0643 0.2388; C 0.2681 0.9506 0.2536; C 0.2270 0.1339 0.2787; C 0.1840 0.9506 0.3027; C 0.1567 0.0645 0.3189; H 0.4324 0.0167 0.4658; H 0.3672 0.9698 0.4048; H 0.2103 0.9559 0.4564; H 0.5088 0.2065 0.4352; H 0.3469 0.2865 0.4000; H 0.4532 0.1669 0.3723; H 0.2714 0.1823 0.5060; H 0.0470 0.1294 0.4926; H 0.1117 0.2645 0.4709; H 0.7518 0.0074 0.3729; H 0.8059 0.0384 0.4368; H 0.9220 0.9281 0.4051; H 0.8182 0.2445 0.3400; H 0.8795 0.2906 0.4014; H 0.0317 0.3149 0.3498; H 0.3579 0.0925 0.2039; H 0.3067 0.8781 0.2314; H 0.2281 0.2245 0.2786; H 0.1434 0.8768 0.3239"}, "gas": {"Ru(C11H19Si)2": {"search": "The learned potential OrbMol-v2 relaxed 40 shaken starts, with any groups turned, and no other isomer tried. DFT relaxed the shape that it has in the crystal's start, and the potential's lowest. They ended within 0.3 kJ/mol. One ring was then turned halfway to its next atom and it was relaxed again, which gained under 0.3 kJ/mol, if anything.", "ligand_atoms_at_bonding_distance": "Ru has 10 C", "dipole_D": 0.23, "structure_Å": "Ru -0.490 -0.401 -0.003; Si -1.612 2.630 1.552; Si 2.272 -2.089 -1.548; C -2.867 2.479 4.083; C -0.517 3.339 4.063; C -2.387 4.789 3.231; C 1.895 -3.275 -4.089; C 3.200 -1.140 -4.047; C 4.248 -3.264 -3.220; C -3.248 2.626 0.618; C -0.330 3.641 0.613; C 1.940 -3.698 -0.626; C 3.509 -1.036 -0.594; C -1.859 3.347 3.312; C 2.939 -2.462 -3.305; C 0.411 -0.993 1.902; C -0.939 -1.472 1.853; C -1.615 -0.620 -1.867; C -0.880 0.610 -1.904; C 0.376 0.437 1.812; C -1.802 -0.333 1.735; C -0.669 -1.692 -1.749; C 0.515 0.293 -1.807; C -1.000 0.870 1.708; C 0.668 -1.142 -1.710; H -3.000 2.870 5.109; H -2.524 1.435 4.167; H -3.859 2.474 3.603; H -0.653 3.728 5.089; H 0.237 3.973 3.568; H -0.103 2.320 4.147; H -2.527 5.201 4.248; H -3.361 4.843 2.719; H -1.687 5.455 2.701; H 2.260 -3.477 -5.113; H 0.939 -2.733 -4.176; H 1.692 -4.250 -3.615; H 3.562 -1.344 -5.072; H 3.967 -0.529 -3.544; H 2.283 -0.534 -4.134; H 4.106 -4.232 -2.714; H 5.036 -2.711 -2.682; H 4.632 -3.476 -4.236; H -3.122 2.171 -0.376; H -3.631 3.649 0.477; H -4.022 2.051 1.151; H -0.192 3.238 -0.402; H -0.637 4.695 0.521; H 0.651 3.622 1.113; H 1.511 -3.490 0.367; H 2.867 -4.275 -0.482; H 1.228 -4.340 -1.167; H 3.134 -0.827 0.419; H 4.481 -1.546 -0.499; H 3.687 -0.068 -1.088; H 1.304 -1.607 2.000; H -1.252 -2.513 1.902; H -2.697 -0.722 -1.925; H -1.305 1.607 -2.000; H 1.247 1.091 1.823; H -2.889 -0.370 1.674; H -0.919 -2.750 -1.696; H 1.328 1.019 -1.807"}}}, "run_times": ["r²SCAN single point on a molecule, to choose its spin, in VASP (63 atoms): 77 s on 16 vCPUs (AMD EPYC).", "rev-vdW-DF2 relaxation of a crystal and its cell in VASP (252 atoms): 1,847 s on 32 vCPUs (AMD EPYC).", "single points on a crystal, up to r²SCAN+rVV10, in VASP (252 atoms): 719 s on 32 vCPUs (Intel Xeon).", "single points on a crystal, up to PBE0, in VASP (252 atoms): 4,570 s on 32 vCPUs (AMD EPYC).", "rev-vdW-DF2 single point on a molecule in its crystal's shape, in VASP (63 atoms): 222 s on 16 vCPUs (AMD EPYC).", "a search of a molecule's shapes, with the learned potential OrbMol-v2 (63 atoms): 517 s on 8 vCPUs (AMD EPYC).", "rev-vdW-DF2 relaxation of a molecule in VASP, 3 runs (63 atoms): 1,750 to 6,139 s each on 16 vCPUs (AMD EPYC, Intel Xeon).", "single points on a molecule, up to r²SCAN+rVV10, in VASP (63 atoms): 563 s on 16 vCPUs (AMD EPYC).", "single points on a molecule, up to PBE0, in VASP (63 atoms): 769 s on 16 vCPUs (AMD EPYC)."]}